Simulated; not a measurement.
{"fragment": "CF4", "formula": "CF4", "face": "Pt(111)", "about": "Part of a network of reactions for the thermal atomic layer deposition of Pt on itself. The slab was cut from the crystal at rev-vdW-DF2's lattice (a = 3.954 Å), and is 6.8 Å thick, with its lowest 50% of atoms held. In rev-vdW-DF2's tests of this slab with Cl, CO and an adatom, a finer k-mesh than the energies' moved an energy of adsorption by up to 0.02 eV (1.5%), a wider cell (where the site was the same) by 0.03 eV (1.7%), and more held layers by 0.04 eV (2.7%), where the percentages are of those energies' mean size.", "method": "Plane-wave PAW DFT. rev-vdW-DF2 made the structures and vibrations, from starts that learned potentials proposed, and r²SCAN+rVV10, optB88-vdW and RPBE are single points on those structures. optB88-vdW is close kin to rev-vdW-DF2, so their agreement shows little, and RPBE has no dispersion, so it binds large fragments too weakly. A star marks what is adsorbed. Each fragment is alone in its cell on a clean face, where a film that grows is crowded and rough. Energies are electronic, with no zero-point energy unless they say so. The slab is Pt76, with its lowest 38 atoms held, in a cell of 1.29 nm² by 25 Å, with a dipole correction. Its k-mesh is 2×2 shifted for structures and 3×3 shifted for energies, which are extrapolated from a Gaussian smearing of 0.2 eV. Each energy had a search for lower electronic states. rev-vdW-DF2's also tested for a magnet, and the other methods have spin only where it found one. Free molecules and solids were relaxed in rev-vdW-DF2 too, in cells and meshes of their own, and each method has one cutoff for them and the slab. Atoms count as bonded within 1.22 times the sum of their covalent radii plus 0.1 Å, and hollows of different stacking aren't told apart. Wavenumbers are with the slab held still, so by the reduced mass the stretch of a bond to one of its atoms is too low, by up to about half where that atom is much the lighter.", "search": "The learned potential PET-MAD relaxed 112 starts, which were made by docking it at random sites. It then tried 96 changes to the lowest. Another learned potential relaxed 144 more starts. DFT relaxed 5 of the proposed structures.", "known_errors": ["Against 9 binding energies of H, O and small molecules on Ru, Rh and Ir, derived from measurements, the mean absolute error was 0.33 eV (29% of the mean size) in rev-vdW-DF2, 0.49 (43%) in r²SCAN+rVV10, 0.33 (29%) in optB88-vdW and 0.29 (25%) in RPBE. In rev-vdW-DF2, all of them were too strong. RPBE's error is mostly that of NH₃ and two alkanes, which it binds too weakly or not at all. In rev-vdW-DF2, 7 differences between them of over 0.2 eV (0.61 on average) were 25% off, and 100% had the right sign. So rev-vdW-DF2 missed our pass mark (0.2 eV and 25%, with differences under 50% off and 85% right in sign). Trends between faces are barely tested. No measured case had a halogen, a precursor or a large ligand, or was on Mo or a compound.", "A random 75 early fragments were searched again, about three times as hard and from another seed. In rev-vdW-DF2 that found a state over 0.1 eV lower (3% of a mean formation energy) in 6 of them, by at most 0.8 eV. The larger ones among them had had about 50 to 65 starts on PET-MAD, where later ones have 112."], "first_starts_that_became_something_else_on_PET-MAD": {"CF2* + 2 F*": 1}, "adsorption_energy_eV": {"reaction": "CF4(g) → CF4*", "rev-vdW-DF2": -0.16, "r²SCAN+rVV10": -0.26, "optB88-vdW": -0.24, "RPBE": 0.09, "range": "0.35 eV, 187% of their mean size (0.10 eV without RPBE)", "signs": "differ, but only by RPBE's"}, "formation_energy_eV": {"reaction": "4 HF(g) + CH4(g) → CF4* + 4 H2(g)", "rev-vdW-DF2": 2.35, "r²SCAN+rVV10": 2.27, "optB88-vdW": 2.22, "RPBE": 3.07, "range": "0.85 eV, 34% of their mean size (0.13 eV without RPBE)", "signs": "agree"}, "desorption": {"about": "Whole, by detailed balance with an ideal gas, assuming that every collision sticks with no barrier, on 15 sites a nm². It may react sooner. The adsorbate's atoms vibrate harmonically on a rigid slab, with imaginary modes and those under 50 cm⁻¹ raised to that, which understates the entropy of what is loosely bound.", "°C": [200, 300, 400], "rev-vdW-DF2_zero_point_change_on_adsorbing_eV": 0.02, "free_energy_of_adsorption_at_10_Pa_eV": {"rev-vdW-DF2": [0.88, 1.08, 1.28], "r²SCAN+rVV10": [0.79, 0.99, 1.19], "optB88-vdW": [0.81, 1.01, 1.21]}, "log10_rate_constant_per_s": {"rev-vdW-DF2": [13.3, 13.4, 13.5], "r²SCAN+rVV10": [12.3, 12.6, 12.8], "optB88-vdW": [12.6, 12.8, 12.9], "range": [1.0, 0.8, 0.7]}, "unbound_at_this_structure_or_too_weakly_bound_for_a_rate_in": ["RPBE"]}, "in_rev-vdW-DF2": {"bonded": "no bond to the slab", "bonds_to_the_slab_Å": "none, and the nearest contact is 3.43 Å", "own_bonds_Å": {"F1–C2": 1.34, "C2–F3": 1.34, "C2–F4": 1.34, "C2–F5": 1.33}, "bader_charge_e": -0.03, "bader_charges_e": {"F1": -0.62, "C2": 2.46, "F3": -0.62, "F4": -0.62, "F5": -0.61}, "work_function_eV": {"clean": 5.95, "with_it": 5.88}, "largest_move_of_a_slab_atom_Å": 0.01, "wavenumbers_cm-1": "9i 4 10 35 35 37 411 411 596 596 597 864 1168 1169 1187", "structure_Å": "F1 0.00 0.00 3.41; C2 -1.24 -0.17 3.86; F3 -1.73 -1.34 3.41; F4 -2.02 0.83 3.44; F5 -1.23 -0.19 5.20"}, "run_times": ["a search for a fragment's poses with the learned potential PET-MAD (81 atoms): 384 s on 16 vCPUs (Intel Xeon).", "relaxations with a learned potential, and not DFT (81 atoms): 14 s on one shared H100.", "rev-vdW-DF2 relaxation of a slab, 6 runs (76 to 81 atoms): 85 to 1,181 s each on 16 vCPUs (AMD EPYC, Intel Xeon).", "rev-vdW-DF2 single point on a slab, with a search for lower electronic states, 3 runs (76 to 81 atoms): 26 to 700 s each on 16 vCPUs (AMD EPYC).", "r²SCAN+rVV10 single point on a slab, with a search for lower electronic states, 2 runs (76 to 81 atoms): 201 to 682 s each on 16 vCPUs (AMD EPYC, Intel Xeon).", "optB88-vdW single point on a slab, with a search for lower electronic states, 2 runs (76 to 81 atoms): 87 to 106 s each on 16 vCPUs (AMD EPYC).", "RPBE single point on a slab, with a search for lower electronic states, 2 runs (76 to 81 atoms): 88 to 106 s each on 16 vCPUs (Intel Xeon).", "rev-vdW-DF2 force constants of an adsorbate by finite differences in the DFT code (81 atoms): 1,438 s on 16 vCPUs (Intel Xeon)."]}